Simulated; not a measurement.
{"formula": "CrMn2Ir", "space_group": "P4/mmm", "property": "plasma frequency and Fermi velocity", "method": {"name": "r²SCAN", "program": "The DFT code and BoltzTraP2 26.3.1", "known_error": "In our tests on 28 metals, its plasma frequencies missed the measured ones by 13% in the median and were mostly too high, most of all in the magnets Fe and FeSn, at 1.7 and 2.6 times the measured."}, "notes": ["BoltzTraP2 interpolated the bands from 315 irreducible k-points. The sums over the Fermi surface are at 300 K, without spin–orbit coupling. The plasma frequency is Drude's, unscreened. All electrons are taken to have one mean free path λ, which isn't calculated. Correlations that make electrons heavier are left out.", "These are the figures of the magnetic order that is given, and can change much with that order.", "The remaining notes are on the crystal's structure and ground state.", "r²SCAN puts the magnetic metals Cr, Fe and Co too low in energy beside many of their compounds, so one that has been made can seem unstable, most of all where that element is among its competing phases.", "r²SCAN can give a metal moments that are too large, or that the real one lacks, and can choose the wrong order.", "r²SCAN's large moments on Mn made several metals' volumes over 5% too large in our tests."], "caution": "The crystal's structure or ground state is in some doubt; see the notes after the results.", "structure": {"cell": {"a": 4.133, "c": 3.282}, "sites": [["Cr", "1a", 0, 0, 0], ["Mn", "2e", 0, 0.5, 0.5], ["Ir", "1c", 0.5, 0.5, 0]], "relaxed_in": "r²SCAN", "starting_structure": "a calculated one from the Alexandria database"}, "values": {"plasma_frequency_eV": 4.11, "rms_fermi_velocity_1e5_m_per_s": 5.43, "resistivity_times_mean_free_path_1e-16_ohm_m2": 16.5, "lowest_plasma_frequency_eV": 3.57, "highest_plasma_frequency_eV": 5.01, "resistivity_times_mean_free_path_along_best_axis_1e-16_ohm_m2": 10.8, "resistivity_times_mean_free_path_along_worst_axis_1e-16_ohm_m2": 22.3, "spin_polarisation_of_current_percent": 41}, "ground_state": {"method": "r²SCAN", "program": "dft", "energy_above_hull_meV_per_atom": 7, "magnetic_order": "ferrimagnetic"}, "notes_on_the_results": {"notes": ["The plasma frequency is 3.57 eV in the ab plane and 5.01 along c, with a root mean square of 4.11.", "The resistivity times λ is 22.3 × 10⁻¹⁶ Ω m² in the ab plane and 10.8 along c, with a harmonic mean of 16.5.", "The mean plasma frequency is 3.44 eV for the majority spin and 2.24 eV for the minority spin, which add in squares. In these sums the two spins have 0.21 and 0.09 states per eV and atom, with root-mean-square velocities of 5.48 and 5.32 × 10⁵ m/s. With one relaxation time, the current's spin polarisation is 41%, in favour of the majority spin.", "The remaining notes are on the crystal's structure and ground state.", "The crystal's relaxation moved far from the starting structure.", "The crystal lies 7 meV per atom above another structure of this formula, one built by analogy with a form of CrMn₂Co, in space group Fm-3m."]}, "run_times": {"this_property": ["r²SCAN single point with band energies (4 atoms, 3,584 k-points, bands at 135 k-points, spin-polarised): 28 s on 4 vCPUs (AMD EPYC).", "r²SCAN single point with band energies, 2 runs (4 atoms, 3,584 k-points, spin-polarised): 10 s (bands at 320 k-points) and 12 s (bands at 315 k-points) on 16 vCPUs (AMD EPYC).", "BoltzTraP2, band interpolation and Boltzmann transport, 2 runs (4 atoms, 9 bands): 15 s (135 irreducible k-points) and 15 s (315 irreducible k-points) on 4 vCPUs (AMD EPYC).", "Together these used 9.7 vCPU-minutes."]}}